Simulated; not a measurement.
{"formula": "Tb3Fe5O12", "space_group": "Ia-3d", "property": "the elastic constants, and the bulk, shear and Young's moduli", "method": {"name": "small strains, starting from the crystal as relaxed in r²SCAN+D4", "program": "our DFT code", "run_in": "r²SCAN+D4", "as_run": ["Our DFT code strained the relaxed crystal, in r²SCAN+D4."], "in_general": "The cell is strained slightly along each independent direction, its atoms are relaxed, and the elastic constants are read from the stresses, in the ground state's own method and magnetic order. The moduli are Hill's means for a dense polycrystal at 0 K. They say how a perfect crystal gives at first, and nothing of when it yields or breaks. Our DFT code, VASP or ABINIT gives the forces and stresses, and our own scripts fit the constants to them. Outside our DFT code they also relax the atoms, and they correct VASP's stress for its cutoff.", "caveats": ["Our PAW files hold the 4f electrons of Tb in the core, as those of a trivalent ion, so its 4f moments and levels are left out unless a method treats that shell by name."]}, "notes": ["Our DFT code strained the relaxed crystal, in r²SCAN+D4."], "structure": {"cell": {"a": 12.347}, "sites": [["Tb", "24c", 0.125, 0, 0.25], ["Fe", "16a", 0, 0, 0], ["Fe", "24d", 0.375, 0, 0.25], ["O", "96h", 0.0277, 0.0566, 0.6502]], "relaxed_in": "r²SCAN+D4", "starting_structure": "a measured one from the Crystallography Open Database"}, "values": {"bulk_modulus_in_GPa": 173, "shear_modulus_in_GPa": 77, "Young's_modulus_in_GPa": 201}, "notes_on_the_results": {"notes": ["Elastic constants in GPa (atoms relaxed under strains of about 1%): C₁₁ = 279, C₁₂ = 120, C₄₄ = 75.4.", "A polycrystal, by Hill's mean: bulk modulus 173 GPa, shear modulus 77.0 GPa, Young's modulus 201 GPa, Poisson's ratio 0.31.", "A scan of these strained cells with the program dftd4 found no sharp step in D4."]}, "run_times": {"this_calculation": ["Our DFT code, r²SCAN+D4 relaxation in a fixed cell for the elastic constants, 3 runs (80 atoms, 3×3×3 k-mesh, spin-polarised): from 57 s (3 steps) to 1.9 min (4 steps) on 16 vCPUs, summing to 4.8 min.", "dftd4, D4 dispersion coefficients under strain (80 atoms): 3 s on 4 vCPUs (AMD EPYC).", "Together these used 76 vCPU-minutes."]}}